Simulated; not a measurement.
{"material": "amorphous Hf₆₇Al₂₃La₅Si₅ oxide", "family": "amorphous high-κ oxides", "design": {"base": "Hf", "second": "Al", "second_percent": 23, "third": "Si", "third_percent": 5, "fourth": "La", "fourth_percent": 5, "nitrogen": 0}, "nominal_atomic_percent": {"Al": 8.04, "Hf": 23.43, "La": 1.75, "O": 65.03, "Si": 1.75}, "method": "The learned potential PET-MAD-S 1.6 cooled 6 melts of about 101 atoms (starting temperature 4200 to 4500 K) at 92 to 98 K/ps, with its pressure corrected to DFT's, to 45% of their starting temperature, and then to 300 K in a few ps. r²SCAN+rVV10 then relaxed each glass's atoms and volume at 0 K. Springs kept the hot anions from pairing. So fast a quench leaves more disorder than a real glass has, and the composition may really crystallise or unmix. VASP then calculated the cells in r²SCAN+rVV10 at one k-point, without spin. A cell counts as relaxed if no force is over 0.15 eV/Å. A learned potential proposes how the ions follow a strain or a field, and directions in which it slides are pinned. That can leave one cell's modulus a fifth too high. The moduli are Voigt's averages, an upper bound. Neighbours are counted within 1.32 times the cation's usual distance to its three nearest anions, and their means are over the cations. The mean bond length averages each kind of bond's median. The formation energy is from the elements' crystals and molecules, whose runs had their own cutoff and k-meshes, with no correction. The electrons' responses are plain r²SCAN's. The spectrum is of independent electrons on a finer mesh, with the empty bands raised by HSE06's shift. Tauc's line is fitted where α is 30,000 to 200,000 per cm, and no gap is given where it ends well below the cells' lowest transitions. The index is at 633 nm, from ε∞ in a finite field, with that spectrum's dispersion.", "check_against_measurements": {"summary": "Against measurements on dense films and bulk glasses of oxides and oxynitrides, this method's mean error, and its root-mean-square error in a change, were: density 1% low and 5% (45 cases); Young's modulus 18% low and 21% (29 cases); index 1% high and 3% (34 cases); dielectric constant κ 3% low and 37% (76 cases); Tauc gap 13% low and 23% (31 cases, and 1 with no value). Over amorphous materials of all sorts, they were 1% high and 2% for 50 bond lengths, and 1% high and 13% for 53 coordination numbers. No formation energy or thermal conductivity was compared.", "properties": {"density": {"bar": "met", "least_change_taken_as_resolved": "12%"}, "Young's modulus": {"bar": "missed, with an error in a change of 21% (23% among films), against a bar of 11% and 64% for predicting no change", "least_change_taken_as_resolved": "26%"}, "refractive index": {"bar": "missed, with an error in a change of 4.1% among films, against a bar of 3.5% and 19% for predicting no change", "least_change_taken_as_resolved": "7%"}, "dielectric constant κ": {"bar": "missed, with an error in a change of 37% (45% among films), against a bar of 15% and 90% for predicting no change", "least_change_taken_as_resolved": "57%"}, "Tauc gap": {"bar": "missed, with an error in a change of 23%, against a bar of 9% and 39% for predicting no change", "least_change_taken_as_resolved": "26%"}, "mean bond length": {"bar": "missed, with an error in a change of 2.7% among films, against a bar of 2% and 22% for predicting no change", "least_change_taken_as_resolved": "4%"}, "mean coordination number": {"bar": "missed, with an error in a change of 13% (15% among films), against a bar of 10% and 69% for predicting no change", "least_change_taken_as_resolved": "17%"}}}, "density_g_per_cm3": {"mean": 7.645, "standard_error": 0.102, "cells": 6}, "youngs_modulus_gpa": {"mean": 135.656, "standard_error": 6.661, "cells": 6}, "refractive_index": {"mean": 1.969, "standard_error": 0.015, "cells": 4}, "static_dielectric_constant": {"mean": 15.065, "standard_error": 0.51, "cells": 4}, "tauc_gap_ev": {"mean": 5.598, "standard_error": 0.009, "cells": 4}, "mean_coordination": {"mean": 5.844, "standard_error": 0.055, "cells": 6}, "mean_bond_length_angstrom": {"mean": 2.058, "standard_error": 0.007, "cells": 6}, "formation_energy_ev_per_atom": {"mean": -3.582, "standard_error": 0.009, "cells": 6}, "reuss_lower_bound_on_youngs_modulus_gpa": 121.094, "neighbours": {"Al": {"O": {"number": 4.449, "median_distance_angstrom": 1.793}}, "Hf": {"O": {"number": 6.324, "median_distance_angstrom": 2.102}}, "La": {"O": {"number": 7.545, "median_distance_angstrom": 2.483}}, "O": {"Al": {"number": 0.553, "median_distance_angstrom": 1.793}, "Hf": {"number": 2.279, "median_distance_angstrom": 2.102}, "La": {"number": 0.211, "median_distance_angstrom": 2.483}, "Si": {"number": 0.102, "median_distance_angstrom": 1.627}}, "Si": {"O": {"number": 4.0, "median_distance_angstrom": 1.627}}}, "spectrum": {"note": "Near and below the gap it includes the defect states that so fast a quench leaves.", "photon_energy_ev": [4.6, 5.1, 5.6, 6.1, 6.6, 7.1, 7.6, 8.1, 8.6], "epsilon_2": [0.0, 0.0, 0.027, 0.279, 0.981, 2.071, 3.26, 4.099, 4.46]}, "notes_on_the_results": {"remarks": ["HSE06's highest filled and lowest empty levels at Γ, which may be a defect's, lie 5.46, 5.54, 5.50, 5.48 eV apart in the cells. It puts the six levels on each side of the gap 1.14 eV further apart, on average, than r²SCAN does.", "Tauc's line is fitted to the cells' mean r²SCAN spectrum of independent electrons, raised by that much, where α is 30,000 to 200,000 cm⁻¹. α first reaches 10,000 cm⁻¹ at 5.80 eV and 100,000 cm⁻¹ at 6.50 eV.", "The cells' own indices are 1.932, 2.002, 1.979, 1.962, and those cells' mean density is 7.641 g/cm³."]}, "run_times": ["melt and quench on the learned potential PET-MAD-S 1.6 (with VASP's single points, to correct its pressure), 6 runs (100 to 103 atoms): 6,506 to 8,833 s each on 4 vCPUs (AMD EPYC).", "r²SCAN+rVV10 relaxation in VASP, 6 runs (100 to 103 atoms): 323 to 444 s each on 16 vCPUs (AMD EPYC, Intel Xeon).", "r²SCAN response to a field in VASP, 4 runs (100 to 103 atoms): 1,089 to 2,849 s each on 16 vCPUs (AMD EPYC, Intel Xeon).", "r²SCAN+rVV10 force constants in VASP, 4 runs (100 to 103 atoms): 599 to 910 s each on 16 vCPUs (AMD EPYC).", "r²SCAN+rVV10 elastic constants in VASP, 6 runs (100 to 103 atoms): 1,225 to 1,561 s each on 16 vCPUs (AMD EPYC, Intel Xeon).", "HSE06 levels in VASP, 4 runs (100 to 103 atoms): 173 to 785 s each on 16 vCPUs (AMD EPYC, Intel Xeon).", "r²SCAN optical spectrum in VASP, 4 runs (100 to 103 atoms): 504 to 1,201 s each on 16 vCPUs (AMD EPYC, Intel Xeon)."]}